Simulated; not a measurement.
{"formula": "NaLuSiO4", "space_group": "Pnma", "property": "lattice thermal conductivity", "of": {"temperature_K": 600}, "method": {"name": "the phonons' Boltzmann equation with three-phonon, four-phonon and isotope scattering, and wave-like tunnelling between branches, on forces from r²SCAN", "program": "The DFT code, phono3py 4.13 and FourPhonon 1.3, with our own scripts for the force constants", "known_error": "In our test of r²SCAN near 300 K on 44 crystals that are bonded in three dimensions, it lay typically 13% above single crystals' measured values and 50% above polycrystals', and one in ten was off by a factor of 2."}, "notes": ["The crystal is taken as perfectly ordered, and any mixing of its elements on one kind of site, as in a solid solution, would usually lower the conductivity, and greatly if their masses differ widely.", "The conductivity is a mean over directions, for the perfect lattice as it is at 0 K, whether or not that survives to this temperature.", "The force constants were fitted to the forces in 50 randomly displaced supercells, with Born charges found by perturbation theory with r²SCAN.", "The strongest bonds set the cubic forces' share, which says little of a loosely held atom.", "The carriers' medians are weighted by the heat that each mode carries, and that of the free path needn't be the product of the other two. These medians follow whichever modes still carry the heat, so more scattering can raise them.", "Branches are counted from the lowest at each wavevector.", "The phonons' mesh has 189 wavevectors, and a listed mode's share of the heat is that of all its equivalent wavevectors together. The modes nearest Γ also stand for the longer waves that the mesh misses, so their shares, and those of the lowest frequencies, depend on the mesh.", "Tunnelling between branches is in the conductivity, and is left out of the shares of the heat and of the medians.", "Wavevectors q are in the reciprocal axes of the conventional cell.", "The remaining notes are on the crystal's structure and ground state.", "The gap in r²SCAN is typically 20 to 30% too narrow, by our tests."], "caution": "The crystal's structure or ground state is in some doubt; see the notes after the results.", "structure": {"cell": {"a": 11, "b": 6.308, "c": 5.095}, "sites": [["Na", "4a", 0, 0, 0], ["Lu", "4c", 0.2206, 0.25, 0.4977], ["Si", "4c", 0.3996, 0.25, 0.0593], ["O", "4c", 0.0388, 0.25, 0.3355], ["O", "4c", 0.3862, 0.25, 0.7449], ["O", "8d", 0.1729, 0.5496, 0.7016]], "relaxed_in": "r²SCAN", "starting_structure": "a calculated one from the Alexandria database"}, "values": {"conductivity_W_per_m_K": 3.1, "conductivity_by_axis_W_per_m_K": {"a": 2.6, "b": 3.7, "c": 2.9}, "isotopically_pure_conductivity_W_per_m_K": 3.1, "conductivity_in_100_nm_grains_W_per_m_K": 2.4, "conductivity_by_axis_within_one_100_nm_grain_W_per_m_K": {"a": 2.0, "b": 2.9, "c": 2.2}, "frequency_below_which_heat_is_carried_in_100_nm_grains_cm-1": {"50%": 72, "90%": 234}, "percent_of_heat_by_the_lowest_three_branches_in_100_nm_grains": 59, "lattice_thermal_diffusivity_mm2_per_s": 1.0, "isochoric_heat_capacity_MJ_per_m3_K": 2.95, "heat_carriers": {"median_free_path_nm": 20, "median_speed_km_per_s": 2.9, "median_lifetime_ps": 6.5, "percent_of_heat_capacity_that_carries_half_the_heat": 0.7}, "frequency_below_which_heat_is_carried_cm-1": {"50%": 59, "90%": 180}, "percent_of_heat_by_frequency_cm-1": {"0 to 50": 42, "50 to 100": 37, "100 to 150": 9, "150 to 200": 3, "200 to 250": 2, "250 to 300": 1, "300 to 350": 1, "350 to 400": 0, "400 to 450": 0, "450 to 500": 1, "over 500": 4}, "percent_of_heat_by_branch": {"1": 31, "2": 23, "3": 14, "4": 5, "5": 6, "6": 1, "7 to 84": 21}, "modes_that_carry_the_most_heat": [{"branch": 1, "at": "q = (0, 1/7, 1/9)", "equivalent_wavevectors": 4, "frequency_cm-1": 34, "speed_km_per_s": 3.1, "lifetime_ps": 40, "percent_of_heat": 5.3}, {"branch": 3, "at": "q = (0, 1/7, 0)", "equivalent_wavevectors": 2, "frequency_cm-1": 43, "speed_km_per_s": 5.5, "lifetime_ps": 19, "percent_of_heat": 4.3}, {"branch": 2, "at": "q = (1/3, 0, 1/9)", "equivalent_wavevectors": 4, "frequency_cm-1": 40, "speed_km_per_s": 3.0, "lifetime_ps": 23, "percent_of_heat": 3.6}, {"branch": 1, "at": "q = (1/3, 1/7, 0)", "equivalent_wavevectors": 4, "frequency_cm-1": 40, "speed_km_per_s": 3.1, "lifetime_ps": 22, "percent_of_heat": 3.4}, {"branch": 3, "at": "q = (0, 0, 1/9)", "equivalent_wavevectors": 2, "frequency_cm-1": 42, "speed_km_per_s": 5.5, "lifetime_ps": 16, "percent_of_heat": 3.3}, {"branch": 1, "at": "q = (1/3, 1/7, 1/9)", "equivalent_wavevectors": 8, "frequency_cm-1": 46, "speed_km_per_s": 3.0, "lifetime_ps": 13, "percent_of_heat": 3.2}, {"branch": 2, "at": "q = (0, 1/7, 0)", "equivalent_wavevectors": 2, "frequency_cm-1": 26, "speed_km_per_s": 3.3, "lifetime_ps": 33, "percent_of_heat": 2.8}, {"branch": 2, "at": "q = (1/3, 1/7, 1/9)", "equivalent_wavevectors": 8, "frequency_cm-1": 48, "speed_km_per_s": 3.0, "lifetime_ps": 10, "percent_of_heat": 2.6}], "heat_capacity_weighted_anharmonic_linewidth_percent_of_frequency": 3.5, "cubic_forces_at_classical_thermal_displacements_percent_of_harmonic": 20, "four_phonon_percent_of_heat_carrying_phonons_scattering": 9, "tunnelling_percent_of_conductivity": 13}, "ground_state": {"method": "r²SCAN", "program": "dft", "energy_above_hull_meV_per_atom": 0, "magnetic_order": "none"}, "notes_on_the_results": {"notes": ["The conductivity would be 10% higher without four-phonon scattering, and unchanged in the relaxation-time approximation.", "Our own correction for the longest sound waves, which phono3py's mesh samples poorly, gives 14% of the conductivity.", "The grains' walls are taken to scatter every phonon. The conductivity in grains includes 0.39 W/(m K) of tunnelling, which was calculated again with the walls' scattering added to the modes' widths. The values by axis within one grain include tunnelling.", "Tunnelling isn't calculated again for the mean values without four-phonon scattering and with one isotope of each element, but is held at 0.39 W/(m K).", "By the fitted force constants, the lowest optical mode at Γ is 70 cm⁻¹, moving the atoms mostly along b, with 87% of its kinetic energy on Lu; and the lowest mode of the waves that double the cell, at q = (1/2, 0, 0), is 47 cm⁻¹, moving the atoms mostly along b, with 69% of its kinetic energy on Lu and 17% on O. A mode can be low because its atoms are heavy, so these shares needn't show which atom is held most loosely.", "A separate calculation of its harmonic spectrum, by frozen waves, found no imaginary mode at its own wavevectors.", "The remaining notes are on the crystal's structure and ground state.", "Learned potentials relaxed some other structures of this formula and put them higher, and DFT didn't calculate them, so one may still be lower."]}, "run_times": {"this_property": ["Drawing of randomly displaced supercells: 2 s on 4 vCPUs (AMD EPYC).", "r²SCAN single point, 48 runs: from 8 s (84 atoms, 3 k-points) to 60 s (140 atoms, 6 k-points) on 16 vCPUs, summing to 16 min.", "r²SCAN single point, 6 runs: from 32 s (84 atoms, 2 k-points) to 33 s (112 atoms, 1 k-point) on 4 vCPUs (Intel Xeon), summing to 3.2 min.", "r²SCAN DFPT permittivity and Born charges with their ground state (28 atoms, 36 k-points, further k-points of its own for the field's response): 39 s on 16 vCPUs (Intel Xeon).", "phono3py and FourPhonon, phonon Boltzmann transport with three-phonon scattering and randomly sampled four-phonon processes, after a fit of force constants to given forces (28 atoms, 189 three-phonon q-points): 4.5 min on 16 vCPUs (AMD EPYC).", "Together these used 5.9 vCPU-hours."]}}